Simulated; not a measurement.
{"property": "hyperfine couplings of a paramagnetic defect, as ESR and ENDOR would see them", "host": "monoclinic ZrO₂", "formula": "ZrO2", "defect": "Ga on a site of Zr next to Y on a site of Zr", "symbol": "Ga_Zr–Y_Zr", "charge": -1, "spin_S": "1/2", "method": "Every coupling is calculated by DFT, and not measured, in the plane-wave PAW program VASP 6.6.1 (a patched build), with the tensors as in Szász, Hornos, Marsman and Gali (Phys. Rev. B 88, 075202). Each is under its method's name: the screened hybrid HSE06; DD-PBE0, an unscreened hybrid with a share of 1/ε∞ = 0.206 of exact exchange (with ε∞ from r²SCAN in our DFT code); the meta-GGA r²SCAN; or the GGA PBEsol. With less exact exchange a trapped carrier tends to spread further. The cell has 144 sites, on r²SCAN's lattice from our DFT code, with the Γ point alone, a cutoff of 405 eV and the PAW files Ga_d_GW, O, Y_sv and Zr_sv_GW. The starting structure and the spin came from an earlier search over sites, shapes and spins, in r²SCAN and HSE06 in our DFT code. HSE06 relaxed it at that spin, aiming at forces under 0.05 eV/Å. Each method was then made self-consistent at that one structure and spin, from HSE06's orbitals. The contact term includes VASP's perturbative term for the core's polarisation at O, which VASP finds with a GGA's potential in every method. It leaves out the frozen core's polarisation at Ga, Y and Zr. The calculation is scalar-relativistic, with no spin–orbit coupling, and so has no g shift and no orbital term. It has no vibrations either. Nuclear spins, moments and abundances are from EasySpin's table, after Stone (IAEA INDC(NDS)-0658 and 0650).", "lab_check": "For nuclei other than transition-metal guests' own, the method passed its check against 73 measured couplings of 45 centres: HSE06's median error in a coupling's size was 7%, with 65 within 30%. DD-PBE0's was 7%, r²SCAN's 10% and PBEsol's 19%. HSE06's median error in 16 measured quadrupole couplings' sizes was 8%, and 58 of 71 centres had the point group of their source's model. Signs weren't checked, and many of the measured values were read from abstracts or from others' tables. Another 8 measured centres have no finished calculation.", "known_error": "In tests in HSE06 on a few centres, the largest coupling of the atom with the most spin changed by up to 7% in a cell twice as large (5 centres, in SiC, AlN, Si₃N₄ and HfO₂), by up to 3% with a higher cutoff and finer grids (9 centres), and by under 1% when relaxed further (10). In the first two of those tests, weaker couplings changed by up to 11% and 6%. All of those were at the Γ point. For five more centres in smaller cells of InGaZnO₄, In₂O₃ and ZnO, three of them at a mean-value point, the higher cutoff and finer grids changed none by over 4%. In narrower gaps the spin reaches further, and the errors are larger: for Se⁺ in Si, in PBEsol, 512 sites on a mesh changed the nearest Si's coupling by about 20%, and a weaker one by over a factor of two. Each PAW file was tested on a few small radicals or free ions, against all-electron X2C in PySCF in the same functional, with the coupling's operator by our own code. Each isotope below has VASP's error in a for the worst test with s-like spin, and for the worst with pure p or d spin, whose a comes from polarisation alone, where there was such a test. Those errors are percentages of the all-electron HSE06 value, and a positive one lies on the side away from zero. With p or d spin, much of r²SCAN's and PBEsol's difference from HSE06 in a is this error in the core's treatment, so b and the atoms' spins compare the functionals more fairly. The field gradients weren't tested in that way. Quadrupole couplings of B, Zn, Ga, Ge and In may be somewhat off. Searching 61 defects again, with three times the random moves, found a lower state at 7 of their 183 stable charges (4%).", "definitions": "Couplings are for H = S·A·I, with the state's whole spin S, and include the sign of the isotope's magnetic moment. The isotropic part a is the contact term. The axial part b is half of the dipolar principal value of largest size, so an axial tensor has a + 2b along its axis and a − b across it. At g = 2, 28.0 MHz splits a line by 1 mT. Vzz is the electric field gradient's principal value of largest size, and η is |Vxx − Vyy|/|Vzz|. In the methods other than HSE06, b and Vzz are from the principal values whose axes lie nearest to HSE06's. An atom's spin is the net spin, in electrons, of all the space that is nearer to it than to any other atom, so a vacancy's is shared among its neighbours. The parts by angular momentum are those within its PAW sphere, which misses much of a diffuse orbital and can take in some of a neighbour's. Places are in Å from the defect's middle. They and the axes are in the Cartesian frame of the primitive cell below. A small v is a vacancy.", "notes": ["In the search this charge was never the lowest, at any Fermi level in the gap, so it would be seen only out of equilibrium, as after light or irradiation.", "A small a of Zr is rough, and wasn't used in finding the point group. The couplings were calculated with VASP's fine grid doubled. "], "structure_in_HSE06": {"in_words": "One Ga lies 0.31 Å from a 7-fold site of Zr, with 6 O at 1.92 to 2.21 Å. One Y lies on a 7-fold site of Zr, with 7 O at 2.16 to 2.52 Å. Those two atoms are 3.98 Å apart.", "atoms_as_element_x_y_z_spin": ["Ga 1.40 1.38 -0.31 -0.01", "Y -1.40 -1.38 0.31 0.01", "O -0.29 2.29 -0.43 0.00", "O 0.76 -0.14 0.71 0.52", "O 2.51 2.72 -1.33 0.00", "O 0.65 0.49 -1.98 0.00", "O 2.14 2.52 1.25 0.00", "O -0.21 -3.02 -0.46 0.00", "O 3.01 0.08 -1.06 0.00", "O -0.63 -2.12 2.27 0.00", "O -2.19 0.12 -1.14 0.00", "O -3.05 -2.59 1.35 0.00", "O -2.61 0.17 1.57 0.00", "O -2.62 -2.53 -1.36 0.00", "O 2.69 -0.08 1.72 0.46"]}, "spin_on_all_atoms_by_element": {"HSE06": {"Ga": -0.01, "O": 1.02, "Y": 0.01, "Zr": -0.03}, "DD-PBE0": {"Ga": -0.01, "O": 1.02, "Y": 0.01, "Zr": -0.03}, "r²SCAN": {"Ga": -0.01, "O": 1.02, "Y": 0.01, "Zr": -0.03}, "PBEsol": {"Ga": 0.0, "O": 1.01, "Y": 0.01, "Zr": -0.01}}, "isotopes": {"⁶⁹Ga": {"I": "3/2", "γ/2π_MHz/T": 10.248, "Q_barn": 0.171, "natural_abundance_percent": 60.108, "tests_on_radicals": {"with s-like spin": {"all_electron_a_in_HSE06_MHz": 1783, "VASP's_error_percent": {"HSE06": -1, "r²SCAN": -3, "PBEsol": 0}}, "with pure p spin": {"all_electron_a_in_HSE06_MHz": -310, "VASP's_error_percent": {"HSE06": 22, "r²SCAN": 31, "PBEsol": 5}}, "VASP's_error_in_b_in_HSE06_percent": -2}}, "⁸⁹Y": {"I": "1/2", "γ/2π_MHz/T": -2.095, "natural_abundance_percent": 100.0, "tests_on_radicals": {"with pure d spin": "none", "with s-like spin": {"all_electron_a_in_HSE06_MHz": -782, "VASP's_error_percent": {"HSE06": 3, "r²SCAN": 4, "PBEsol": 3}}, "VASP's_error_in_b_in_HSE06_percent": 8}}, "¹⁷O": {"I": "5/2", "γ/2π_MHz/T": -5.774, "Q_barn": -0.0256, "natural_abundance_percent": 0.038, "tests_on_radicals": {"with s-like spin": {"all_electron_a_in_HSE06_MHz": -275, "VASP's_error_percent": {"HSE06": 3, "r²SCAN": 15, "PBEsol": 6}}, "with pure p spin": {"all_electron_a_in_HSE06_MHz": -58.8, "VASP's_error_percent": {"HSE06": 5, "r²SCAN": 69, "PBEsol": 19}}, "VASP's_error_in_b_in_HSE06_percent": 2}}, "⁹¹Zr": {"I": "5/2", "γ/2π_MHz/T": -3.975, "Q_barn": -0.176, "natural_abundance_percent": 11.22, "tests_on_radicals": {"with pure d spin": {"all_electron_a_in_HSE06_MHz": 241, "VASP's_error_percent": {"HSE06": 16, "r²SCAN": 58}}, "with s-like spin": {"all_electron_a_in_HSE06_MHz": -255, "VASP's_error_percent": {"HSE06": -12, "r²SCAN": -9, "PBEsol": -10}}, "VASP's_error_in_b_in_HSE06_percent": 0}}}, "about_the_shells": "No symmetry was imposed on the runs. The approximate point group has those of the crystal's operations that keep the nearby atoms within 0.07 Å (0.2 Å in a flexible network, if its bonds match), and the main spins and their couplings within 15%, in HSE06 or on a mesh if one was run. Spins and tensors are averaged over it, since the supercell and its k-point often have less symmetry than the defect. Where they split like nuclei by more than that, the group found is too low. A shell is the nuclei of one element that lie about as far from the defect's middle and whose principal values match within about 5% of the largest, by symmetry or by chance. Its values are their mean, and its place, neighbours and axis are those of one of them. Only the defect's own atoms, those with the most spin and the most strongly coupled are given, and none that lies nearly as close to the defect's image in the next cell. The values are for one frozen structure, whose spin can be gathered on fewer atoms than ESR finds. A real centre that hops or tunnels between like distortions shows their average, and one on another of the host's sites may differ.", "approximate_point_group": "C1", "shells": [{"nucleus": "⁶⁹Ga", "count": 1, "role": "the defect's own", "place_Å": "1.40 1.38 -0.31", "from_the_nearest_atom_with_the_most_spin_Å": 1.94, "neighbours": "6 O at 1.92 to 2.21 Å", "spin_on_each_atom": {"HSE06": -0.006, "DD-PBE0": -0.006, "r²SCAN": -0.006, "PBEsol": -0.004}, "spin_in_its_sphere_in_HSE06": {"s": -0.003, "p": -0.004}, "isotropic_a_MHz": {"HSE06": -43.5, "DD-PBE0": -41.3, "r²SCAN": -42.8, "PBEsol": -39.5}, "axial_b_MHz": {"HSE06": -0.47, "DD-PBE0": -0.39, "r²SCAN": -0.55, "PBEsol": -0.32}, "principal_values_in_HSE06_MHz": [-44.4, -43.3, -42.8], "axis_of_b_in_HSE06": "-0.24 -0.59 0.77", "quadrupole_coupling_eQVzz/h_MHz": {"HSE06": -9.1, "DD-PBE0": -9.16, "r²SCAN": -9.34, "PBEsol": -9.46}, "η_in_HSE06": 0.5}, {"nucleus": "⁸⁹Y", "count": 1, "role": "the defect's own", "place_Å": "-1.40 -1.38 0.31", "from_the_nearest_atom_with_the_most_spin_Å": 2.52, "neighbours": "7 O at 2.16 to 2.52 Å", "spin_on_each_atom": {"HSE06": 0.009, "DD-PBE0": 0.01, "r²SCAN": 0.009, "PBEsol": 0.011}, "spin_in_its_sphere_in_HSE06": {"s": 0.001, "p": 0.009, "d": 0.004, "f": 0.001}, "isotropic_a_MHz": {"HSE06": -9.97, "DD-PBE0": -10.1, "r²SCAN": -10.8, "PBEsol": -9.42}, "axial_b_MHz": {"HSE06": -2.23, "DD-PBE0": -2.25, "r²SCAN": -2.48, "PBEsol": -2.37}, "principal_values_in_HSE06_MHz": [-14.4, -7.77, -7.73], "axis_of_b_in_HSE06": "0.82 0.56 0.12"}, {"nucleus": "¹⁷O", "count": 1, "role": "the one with the most spin in HSE06", "place_Å": "0.76 -0.14 0.71", "neighbours": "1 Ga at 1.94 Å, 1 Zr at 2.14 Å, 1 O at 2.18 Å and 1 Y at 2.52 Å", "spin_on_each_atom": {"HSE06": 0.525, "DD-PBE0": 0.516, "r²SCAN": 0.496, "PBEsol": 0.46}, "spin_in_its_sphere_in_HSE06": {"s": 0.011, "p": 0.439}, "isotropic_a_MHz": {"HSE06": -58.0, "DD-PBE0": -53.6, "r²SCAN": -82.2, "PBEsol": -38.4}, "core's_part_of_a_in_HSE06_MHz": 71.2, "axial_b_MHz": {"HSE06": -82.4, "DD-PBE0": -80.9, "r²SCAN": -77.9, "PBEsol": -69.6}, "principal_values_in_HSE06_MHz": [-223, 24.9, 23.9], "axis_of_b_in_HSE06": "0.93 -0.03 0.37", "quadrupole_coupling_eQVzz/h_MHz": {"HSE06": -8.33, "DD-PBE0": -8.11, "r²SCAN": -7.55, "PBEsol": -6.56}, "η_in_HSE06": 0.89}, {"nucleus": "¹⁷O", "count": 1, "place_Å": "2.69 -0.08 1.72", "from_the_nearest_atom_with_the_most_spin_Å": 2.18, "neighbours": "3 Zr at 2.12 to 2.19 Å and 1 O at 2.18 Å", "spin_on_each_atom": {"HSE06": 0.457, "DD-PBE0": 0.456, "r²SCAN": 0.451, "PBEsol": 0.429}, "spin_in_its_sphere_in_HSE06": {"s": 0.012, "p": 0.393}, "isotropic_a_MHz": {"HSE06": -70.0, "DD-PBE0": -65.2, "r²SCAN": -89.4, "PBEsol": -47.3}, "core's_part_of_a_in_HSE06_MHz": 64.1, "axial_b_MHz": {"HSE06": -74.6, "DD-PBE0": -74.3, "r²SCAN": -73.3, "PBEsol": -67.3}, "principal_values_in_HSE06_MHz": [-219, 4.79, 4.47], "axis_of_b_in_HSE06": "0.79 -0.18 0.59", "quadrupole_coupling_eQVzz/h_MHz": {"HSE06": -6.7, "DD-PBE0": -6.67, "r²SCAN": -6.47, "PBEsol": -5.91}, "η_in_HSE06": 0.2}, {"nucleus": "⁹¹Zr", "count": 1, "place_Å": "1.03 -1.02 2.64", "from_the_nearest_atom_with_the_most_spin_Å": 2.14, "neighbours": "7 O at 2.03 to 2.36 Å", "spin_on_each_atom": {"HSE06": -0.02, "DD-PBE0": -0.018, "r²SCAN": -0.017, "PBEsol": -0.013}, "spin_in_its_sphere_in_HSE06": {"s": -0.003, "p": -0.001, "d": -0.015}, "isotropic_a_MHz": {"HSE06": 14.0, "DD-PBE0": 12.8, "r²SCAN": 11.4, "PBEsol": 10.1}, "axial_b_MHz": {"HSE06": -0.91, "DD-PBE0": -0.9, "r²SCAN": -0.95, "PBEsol": -1.1}, "principal_values_in_HSE06_MHz": [15.3, 14.5, 12.2], "axis_of_b_in_HSE06": "0.25 0.43 0.86", "quadrupole_coupling_eQVzz/h_MHz": {"HSE06": -37.6, "DD-PBE0": -37.5, "r²SCAN": -37.0, "PBEsol": -37.2}, "η_in_HSE06": 0.42}, {"nucleus": "¹⁷O", "count": 1, "place_Å": "4.95 0.46 3.26", "from_the_nearest_atom_with_the_most_spin_Å": 4.95, "neighbours": "3 Zr at 2.05 to 2.15 Å", "spin_on_each_atom": {"HSE06": 0.013, "DD-PBE0": 0.014, "r²SCAN": 0.018, "PBEsol": 0.023}, "spin_in_its_sphere_in_HSE06": {"p": 0.012}, "isotropic_a_MHz": {"HSE06": -2.82, "DD-PBE0": -2.71, "r²SCAN": -3.85, "PBEsol": -2.06}, "core's_part_of_a_in_HSE06_MHz": 1.91, "axial_b_MHz": {"HSE06": -2.46, "DD-PBE0": -2.59, "r²SCAN": -3.17, "PBEsol": -3.69}, "principal_values_in_HSE06_MHz": [-7.75, -0.41, -0.3], "axis_of_b_in_HSE06": "0.73 0.48 0.49", "quadrupole_coupling_eQVzz/h_MHz": {"HSE06": -0.58, "DD-PBE0": -0.54, "r²SCAN": -0.41, "PBEsol": -0.37}, "η_in_HSE06": 0.66}, {"nucleus": "⁹¹Zr", "count": 1, "place_Å": "3.64 -1.44 0.30", "from_the_nearest_atom_with_the_most_spin_Å": 3.19, "neighbours": "7 O at 2.08 to 2.22 Å", "spin_on_each_atom": {"HSE06": -0.006, "DD-PBE0": -0.005, "r²SCAN": -0.005, "PBEsol": -0.004}, "spin_in_its_sphere_in_HSE06": {"s": -0.001, "d": -0.004}, "isotropic_a_MHz": {"HSE06": 5.37, "DD-PBE0": 5.38, "r²SCAN": 5.36, "PBEsol": 5.08}, "axial_b_MHz": {"HSE06": 0.25, "DD-PBE0": 0.24, "r²SCAN": 0.28, "PBEsol": 0.22}, "principal_values_in_HSE06_MHz": [5.88, 5.31, 4.93], "axis_of_b_in_HSE06": "-0.33 0.82 0.47", "quadrupole_coupling_eQVzz/h_MHz": {"HSE06": -20.9, "DD-PBE0": -20.9, "r²SCAN": -20.9, "PBEsol": -20.6}, "η_in_HSE06": 0.55}, {"nucleus": "⁹¹Zr", "count": 1, "place_Å": "3.25 1.61 2.95", "from_the_nearest_atom_with_the_most_spin_Å": 3.78, "neighbours": "7 O at 2.03 to 2.32 Å", "spin_on_each_atom": {"HSE06": -0.001, "DD-PBE0": 0.0, "r²SCAN": -0.001, "PBEsol": 0.001}, "spin_in_its_sphere_in_HSE06": {"d": -0.001}, "isotropic_a_MHz": {"HSE06": 1.05, "DD-PBE0": 0.89, "r²SCAN": 2.12, "PBEsol": 2.47}, "axial_b_MHz": {"HSE06": -1.47, "DD-PBE0": -1.49, "r²SCAN": -1.5, "PBEsol": -1.57}, "principal_values_in_HSE06_MHz": [2.73, 2.31, -1.89], "axis_of_b_in_HSE06": "-0.04 0.83 0.56", "quadrupole_coupling_eQVzz/h_MHz": {"HSE06": -27.5, "DD-PBE0": -27.5, "r²SCAN": -27.3, "PBEsol": -27.3}, "η_in_HSE06": 0.46}], "agreement_between_methods": {"about": "Each is against HSE06. The overlap is 1 − Σ|s − s′|/Σ(|s| + |s′|) over all atoms, and is 1 where their spins are the same. The counts and the mean are over the shells above that have a principal value of 5 MHz or more in HSE06, and the mean is of the changes' sizes, in the principal value whose axis lies nearest to that of HSE06's largest. DD-PBE0 has nearly HSE06's share of exact exchange in this host, so their agreement is little test.", "DD-PBE0": {"overlap_of_the_atoms'_spins": 0.99, "shells_with_the_same_sign_of_a": "7 of 7", "same_strongest_shell": true, "mean_change_in_the_largest_principal_value_percent": 3}, "r²SCAN": {"overlap_of_the_atoms'_spins": 0.97, "shells_with_the_same_sign_of_a": "7 of 7", "same_strongest_shell": true, "mean_change_in_the_largest_principal_value_percent": 11}, "PBEsol": {"overlap_of_the_atoms'_spins": 0.91, "shells_with_the_same_sign_of_a": "7 of 7", "same_strongest_shell": false, "mean_change_in_the_largest_principal_value_percent": 15}}, "host_crystal": {"space_group": "P2_1/c", "primitive_cell_Å": ["5.1534 0.0000 -0.0098", "0.0000 5.2249 0.0000", "-0.8617 0.0000 5.2606"], "supercell_matrix": [[-1, -2, -1], [1, -2, 1], [-2, 1, 1]], "nearest_image_Å": 12.5}, "run_times": ["a rough start in PBEsol or PBEsol+U, an HSE06 relaxation, and the couplings in HSE06 and then in the three other methods, in VASP (144 atoms): 13,168 s on 16 vCPUs (AMD EPYC)."]}